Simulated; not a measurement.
{"formula": "ScMgFe4", "space_group": "F-43m", "property": "relaxed structure and formation energy", "method": {"name": "r²SCAN", "program": "dft", "known_error": "On magnetic metals in our tests, it missed measured formation enthalpies by 0.08 eV per atom and volumes by 2% on average. Its competing phases and elements may have used any of our builds. Put on one zero, their energies agreed within 0.13 meV per atom in nine of ten, but about one magnetic run in fifty ended in another state."}, "notes": ["A learned potential took the relaxation's first steps, and DFT finished it. No distortion of lower symmetry was looked for, except any that an order of spins or orbitals brings, so the crystal may be unstable against one.", "The hull is built from a list of measured and predicted phases of these elements, in the same method. Most of those were relaxed by a learned potential and then loosely by DFT, which in a few left the potential's cell as it was.", "In our tests the cohesive energies of 22 transition metals missed by 0.4 eV per atom on average, and a compound carries its elements' errors in proportion.", "The states at the Fermi level are averaged over about 0.1 eV.", "The formation energy is relative to hcp Sc (ferromagnetic in r²SCAN, unlike the real metal; the moments lower that metal by about 40 meV per Sc atom), hcp Mg and ferromagnetic bcc Fe.", "Our list of phases has no other structure of this formula, so none was compared.", "r²SCAN puts the magnetic metals Cr, Fe and Co too low in energy beside many of their compounds, so one that has been made can seem unstable, most of all where that element is among its competing phases. In our tests, the formation energies of CoSb, Co₂P, Zr₂Co, HfCo₂, FeGe, FeSi and Cr₃Si lay about 0.1 to 0.2 eV per atom above measured ones, but those of Pt's alloys with Cr or Fe (CrPt₃, FePt, FePt₃ and Fe₃Pt) lay about as far below.", "r²SCAN can give a metal moments that are too large, or that the real one lacks, and can choose the wrong order."], "values": {"formation_energy_eV_per_atom": -0.01, "energy_above_hull_meV_per_atom": 75, "cohesive_energy_eV_per_atom": 4.08, "band_gap_eV": 0.0, "states_at_fermi_level_per_eV_per_atom": 0.66, "unenhanced_sommerfeld_coefficient_mJ_per_K2_per_mol_of_atoms": 1.55, "density_g_per_cm3": 5.52, "volume_Å3_per_atom": 14.66, "magnetic_order": "ferrimagnetic", "kind_of_order_is_decided_in_this_method": true, "net_moment_μB_per_formula_unit": 8.94, "dimensions_of_bonding": 3, "is_polar": false, "nearest_neighbours_Å": {"Fe–Fe": 2.47, "Sc–Fe": 2.92, "Mg–Fe": 2.93}, "neighbours": {"Sc": "12 Fe at 2.92 Å and 4 Mg at 3.06 Å", "Mg": "12 Fe at 2.93 Å and 4 Sc at 3.06 Å", "Fe": "6 Fe (3 at 2.47 and 3 at 2.52 Å), 3 Sc at 2.92 Å and 3 Mg at 2.93 Å [icosahedron]"}, "lowest_mixture_of_other_formulas": [{"formula": "Sc6Fe23", "space_group": "Fm-3m", "share_of_atoms": 0.806, "formation_energy_eV_per_atom": -0.105, "structure_is_by_analogy": true}, {"formula": "Mg", "share_of_atoms": 0.167}, {"formula": "Fe", "share_of_atoms": 0.028}], "energy_above_that_mixture_meV_per_atom": 75}, "structure": {"cell": {"a": 7.06}, "sites": [["Sc", "4a", 0, 0, 0], ["Mg", "4c", 0.25, 0.25, 0.25], ["Fe", "16e", 0.6261, 0.6261, 0.6261]], "relaxed_in": "r²SCAN", "before_relaxation": {"source": "a calculated one, made by putting other elements into a structure from the Materials Project or the Crystallography Open Database and relaxing it with the learned potential PET-OMat", "space_group": "F-43m", "cell": {"a": 6.889}, "sites": [["Sc", "4a", 0, 0, 0], ["Mg", "4c", 0.25, 0.25, 0.25], ["Fe", "16e", 0.6248, 0.6248, 0.6248]]}}, "run_times": {"relaxation_and_ground_state": ["r²SCAN single point, 2 runs (6 atoms, spin-polarised): 6 s (5×5×5 k-mesh) and 10 s (8×8×8 k-mesh, light settings) on 4 vCPUs.", "r²SCAN relaxation, 4 runs (spin-polarised): from 18 s (6 atoms, 8×8×8 k-mesh, 6 steps) to 52 s (12 atoms, 256 k-points, 6 steps) on 4 vCPUs, summing to 2.2 min.", "r²SCAN single point, 9 runs: from 4 s (6 atoms, 8×8×8 k-mesh, light settings) to 41 s (12 atoms, 256 k-points, spin-polarised, light settings) on 4 vCPUs, summing to 3.0 min.", "r²SCAN single point (12 atoms, 512 k-points, spin-polarised): 19 s on 16 vCPUs (AMD EPYC).", "r²SCAN single point with band energies (6 atoms, 1,024 k-points, bands at 96 k-points, spin-polarised): 32 s on 4 vCPUs (AMD EPYC).", "Together these used 29 vCPU-minutes."]}}